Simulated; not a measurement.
{"formula": "LaBiO3", "space_group": "R3c", "property": "Bader charges", "method": {"name": "r²SCAN, with Bader's analysis of the density", "program": "our DFT code", "known_error": "In our tests on over 100 crystals, our DFT code's and VASP's mean charges of an element differed by 0.01 e in the median, and by about 0.3 e at most, in perchlorates, where our DFT code's match a calculation with all the electrons."}, "notes": ["A Bader charge is not an oxidation state: in a salt it's usually smaller, and in an alloy it also counts how the atoms share the space.", "Our own script averages the atoms' charges, and gives any maximum of the density on a bond between two like atoms of a non-metal or metalloid to those atoms.", "The values leave out spin–orbit coupling.", "The remaining notes are on the crystal's structure and ground state.", "With spin–orbit coupling a gap in r²SCAN is usually too narrow, so it needn't be nearer the real one than the gap without."], "structure": {"cell": {"a": 6.343, "c": 14.748}, "sites": [["La", "6a", 0, 0, 0], ["Bi", "6a", 0, 0, 0.2247], ["O", "18b", 0.0137, 0.27, 0.1279]], "relaxed_in": "r²SCAN", "starting_structure": "a calculated one from the Materials Project"}, "values": {"mean_charges_e": {"La": 2.14, "Bi": 1.83, "O": -1.32}, "mean_basin_volumes_Å3": {"La": 19.8, "Bi": 20.3, "O": 15.2}}, "ground_state": {"method": "r²SCAN", "program": "our DFT code", "energy_above_hull_meV_per_atom": 83, "magnetic_order": "none"}, "notes_on_the_results": {"notes": ["The remaining notes are on the crystal's structure and ground state.", "Without spin–orbit coupling, a wide gap in r²SCAN of an oxide of Bi is typically within about 10% of the measured edge of absorption."]}, "run_times": {"this_property": ["Our DFT code, r²SCAN single point with Bader charges (10 atoms, 6×6×6 k-mesh): 16 s on 4 vCPUs (AMD EPYC)."]}}